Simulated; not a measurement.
{"formula": "Ga2ZrCl6", "space_group": "P2_1/c", "property": "refractive index and optical absorption", "method": {"name": "r²SCAN+rVV10 by independent particles, moved to HSE06's gap, without excitons, local fields, phonons or spin–orbit coupling", "program": "dft", "known_error": "In our tests on 54 crystals with direct gaps over 1.2 eV, it missed the refractive index measured below the gap by 3% on average, while Abbe numbers were about a quarter too high, and absorption near the edge was often only half the measured."}, "notes": ["The onsets share the error of HSE06's gap. In our tests on 31 oxides and halides of Zn, Cd, Ga, In, Ge, Sn or Sb, HSE06's gap was nearly always narrower than the measured one, by 0.55 eV on average.", "The remaining notes are on the crystal's structure and ground state.", "The gap of a halide in r²SCAN+rVV10 is typically 25 to 35% too narrow, by our tests."], "caution": "The crystal's structure or ground state is in some doubt; see the notes after the results.", "values": {"refractive_index_at_long_wavelengths": 2.06, "electronic_permittivity": 4.26, "refractive_index_at_589_nm": 2.16, "refractive_index_at_589_nm_by_polarisation": {"along b": 2.13, "nearly perpendicular to the ab plane": 2.15, "at 6° from a": 2.19}, "birefringence_at_long_wavelengths": 0.043, "birefringence_at_589_nm": 0.066, "abbe_number": 15, "onset_of_direct_absorption_at_1_per_μm_eV": 3.59, "onset_above_band_gap_eV": 0.16, "onset_of_direct_absorption_at_10_per_μm_eV": 3.7, "direct_absorption_at_589_nm_per_μm": 0, "efficiency_of_an_ideal_solar_cell_0.5_μm_thick_by_direct_absorption_percent": 1.1}, "structure": {"cell": {"a": 6.769, "b": 7.345, "c": 11.56, "beta": 123.8}, "sites": [["Ga", "4e", 0.2922, 0.0976, 0.7724], ["Zr", "2a", 0, 0, 0], ["Cl", "4e", 0.148, 0.0234, 0.2492], ["Cl", "4e", 0.2301, 0.7173, 0.0499], ["Cl", "4e", 0.3446, 0.1805, 0.0419]], "relaxed_in": "r²SCAN+rVV10", "starting_structure": "a calculated one from the Alexandria database"}, "ground_state": {"method": "r²SCAN+rVV10", "program": "dft", "energy_above_hull_meV_per_atom": 44, "magnetic_order": "none"}, "notes_on_the_results": {"notes": ["Every transition is moved up by 0.64 eV, which makes the least direct gap 3.43 eV, as in HSE06. That is also its band gap.", "The transition across r²SCAN+rVV10's least direct gap, at Γ, is weak: its Kane energy 2|p|²/m is 0.17 eV, as a mean over polarisations. The first transition at that point whose mean Kane energy is 1 eV or more lies 1.56 eV higher.", "Some polarisation reaches 1 per μm at 3.48 eV, and at 3.66 eV all of them do, a spread of 0.18 eV. The first polarisation lies at 18° from c and the last at 58° from a, 84° apart.", "Up to 10 eV, the mean ε₂, smoothed by 0.1 eV, has peaks of 3.8 at 3.9 eV, 7.3 at 5.4 eV, 5.5 at 6.9 eV and 5.1 at 8.0 eV.", "The remaining notes are on the crystal's structure and ground state.", "The crystal's relaxation moved far from the starting structure."]}, "run_times": {"this_property": ["HSE06 single point with band energies (18 atoms, 24 k-points, bands at 6 k-points): 17 s on 32 vCPUs (AMD EPYC).", "r²SCAN+rVV10 single point with independent-particle optics (18 atoms, 36 k-points, 18-point k-mesh for the optics, 176 bands, k·p interpolation between the k-points): 86 s on 4 vCPUs (AMD EPYC).", "r²SCAN+rVV10 single point with independent-particle optics (18 atoms, 36 k-points, 1 k-point for the optics, 48 empty bands): 42 s on 4 vCPUs (AMD EPYC).", "Together these used 18 vCPU-minutes."]}}